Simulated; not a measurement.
{"formula": "LaTaO4", "space_group": "Cmc2_1", "property": "pair of antisites", "of": {"defect": "La and Ta on each other's sites", "charge": 0}, "method": {"name": "r²SCAN supercell, relaxed in a fixed cell", "program": "dft", "known_error": "It wasn't checked against measurement; in seven tests a larger cell changed it by up to 0.34 eV, and may change it by more where the two atoms aren't neighbours or leave their sites."}, "notes": ["Only the neutral defect was calculated, though in a crystal with a gap a charged one may cost less.", "The values leave out spin–orbit coupling.", "The remaining notes are on the crystal's structure and ground state.", "In a wide-gap oxide of Ti, V, Nb, Ta, Mo or W, the gap in r²SCAN is typically 0 to 15% below the measured edge of absorption, by our tests."], "structure": {"cell": {"a": 3.952, "b": 14.714, "c": 5.648}, "sites": [["La", "4a", 0, 0.1712, 0], ["Ta", "4a", 0, 0.4149, 0.047], ["O", "4a", 0, 0.0865, 0.5798], ["O", "4a", 0, 0.301, 0.2534], ["O", "4a", 0, 0.3368, 0.78], ["O", "4a", 0, 0.4693, 0.3898]], "relaxed_in": "r²SCAN", "starting_structure": "a measured one from the Crystallography Open Database"}, "values": {"energy_to_exchange_two_nearby_atoms_eV": null}, "ground_state": {"method": "r²SCAN", "program": "dft", "energy_above_hull_meV_per_atom": 0, "magnetic_order": "none"}, "notes_on_the_results": {"notes": ["Its energy isn't settled. It moves atoms over 5.3 Å away by up to 0.6 Å, so the whole supercell is changing its structure. In a supercell of 72 atoms that repeats every 11.0 Å, the calculation gave 4.03 eV for the exchange of La–Ta (3.88 Å). A lone swap's energy in this crystal may be very different, so nothing here counts as a value. A learned potential (PET-OMat) gave DFT its first guess."]}, "run_times": {"this_property": ["The learned potential PET-OMat, relaxations of a supercell with an antisite pair (72 atoms, 3 defect positions): 1.7 min on 16 vCPUs (AMD EPYC).", "r²SCAN relaxation in a fixed cell, 4 runs (72 atoms, 8 k-points): from 2.3 min (9 steps) to 5.2 min (6 steps) on 16 vCPUs, summing to 16 min.", "r²SCAN single point, 8 runs (72 atoms): from 43 s (16 k-points) to 2.6 min (8 k-points, spin-polarised) on 16 vCPUs, summing to 12 min.", "r²SCAN single point, 2 runs (12 atoms): 6 s (48 k-points) and 14 s (96 k-points) on 4 vCPUs (AMD EPYC).", "Together these used 7.9 vCPU-hours.", "Its runs, timed or not, include those on the perfect crystal."]}}